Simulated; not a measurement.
{"formula": "CuAsF5", "space_group": "C2/c", "property": "refractive index and optical absorption", "method": {"name": "r²SCAN+rVV10 by independent particles, moved to HSE06's gap, without excitons, local fields, phonons or spin–orbit coupling", "program": "dft", "known_error": "We have no test on magnets, and in our tests on 54 other crystals with direct gaps over 1.2 eV, it missed the refractive index measured below the gap by 3% on average."}, "notes": ["The onsets share the error of HSE06's gap. In our tests on 44 magnetic insulators of 3d metals, HSE06 missed the measured gap, mostly an edge of absorption, by 0.7 eV on average, and was usually too wide.", "Coordinates of k are in the reciprocal axes of the conventional cell.", "The remaining notes are on the crystal's structure and ground state.", "Without a U, the gap in r²SCAN+rVV10 of a compound with moments on an open d shell can be several times too narrow.", "r²SCAN+rVV10 can choose the wrong magnetic order, or give one to a crystal that really has none."], "caution": "Some of these results are doubtful; see the notes after them.", "structure": {"cell": {"a": 6.682, "b": 7.729, "c": 7.193, "beta": 100.56}, "sites": [["Cu", "4a", 0, 0, 0], ["As", "4e", 0, 0.4385, 0.25], ["F", "4e", 0, 0.9343, 0.25], ["F", "8f", 0.1197, 0.2794, 0.1366], ["F", "8f", 0.2245, 0.4204, 0.4745]], "relaxed_in": "r²SCAN+rVV10", "starting_structure": "a calculated one from the Alexandria database"}, "values": {"refractive_index_at_long_wavelengths": 1.59, "electronic_permittivity": 2.51, "refractive_index_at_589_nm": 1.6, "refractive_index_at_589_nm_by_polarisation": {"along b": 1.51, "at 11° from a": 1.61, "at 21° from c": 1.69}, "birefringence_at_long_wavelengths": 0.158, "birefringence_at_589_nm": 0.174, "abbe_number": 48, "onset_of_direct_absorption_at_1_per_μm_eV": 4.83, "onset_above_band_gap_eV": 0.13, "onset_of_direct_absorption_at_10_per_μm_eV": 5.23, "direct_absorption_at_589_nm_per_μm": 0, "efficiency_of_an_ideal_solar_cell_0.5_μm_thick_by_direct_absorption_percent": 0.0}, "ground_state": {"method": "r²SCAN+rVV10", "program": "dft", "energy_above_hull_meV_per_atom": 59, "magnetic_order": "antiferromagnetic"}, "notes_on_the_results": {"notes": ["Every transition is moved up by 2.80 eV, which makes the least direct gap 4.80 eV, as in HSE06. The band gap in HSE06 is 4.70 eV, and without phonons nothing is absorbed between the two.", "The transition across r²SCAN+rVV10's least direct gap, at the zone-boundary point k = (0, 1, 0), is forbidden or nearly so: its Kane energy 2|p|²/m is under 0.01 eV. No transition at that point up to 3.0 eV higher has a mean Kane energy of 1 eV.", "Some polarisation reaches 1 per μm at 4.81 eV, and at 5.30 eV all of them do, a spread of 0.49 eV. The first polarisation lies along c and the last along b, 90° apart. In between, the strongest absorption falls back to 0.00 per μm, at 5.04 eV.", "Up to 12 eV, the mean ε₂, smoothed by 0.1 eV, has peaks of 1.1 at 6.0 eV, 1.5 at 8.2 eV, 2.9 at 9.9 eV and 2.7 at 10.7 eV.", "The shift exceeds the gap that it corrects, so the strength of the absorption near the edge is uncertain. Where that absorption is strong, the index is uncertain too, even at long wavelengths. In a magnet one shift for all transitions is crude, and those within an ion's own shell, which colour many such crystals, are missing. Local fields would lower the index and the absorption most for light polarised perpendicular to its layers. In our tests on four layered semiconductors, that index less the one within the layers was 0.2 to 0.6 too high, so a large birefringence may be half the real one, and a small one many times too small or of the wrong sign."]}, "run_times": {"this_property": ["HSE06 single point with band energies (14 atoms, 45 k-points, bands at 5 k-points, spin-polarised): 43 s on 16 vCPUs (AMD EPYC).", "r²SCAN+rVV10 single point with independent-particle optics, 2 runs (14 atoms, 240 k-points, spin-polarised): 60 s (1 k-point for the optics, 21 empty bands) and 7.8 min (41 empty bands, k·p interpolation between the k-points) on 16 vCPUs (AMD EPYC).", "Together these used 2.5 vCPU-hours."]}}